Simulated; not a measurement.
{"formula": "YSc2Mg6", "space_group": "P6/mmm", "property": "plasma frequency and Fermi velocity", "method": {"name": "r²SCAN", "program": "The DFT code and BoltzTraP2 26.3.1", "known_error": "In our tests on 28 metals, its plasma frequencies missed the measured ones by 13% in the median and were mostly too high, most of all in the magnets Fe and FeSn, at 1.7 and 2.6 times the measured."}, "notes": ["BoltzTraP2 interpolated the bands from 240 irreducible k-points. The sums over the Fermi surface are at 300 K, without spin–orbit coupling. The plasma frequency is Drude's, unscreened. All electrons are taken to have one mean free path λ, which isn't calculated. Correlations that make electrons heavier are left out."], "structure": {"cell": {"a": 8.855, "c": 3.221}, "sites": [["Y", "1a", 0, 0, 0], ["Sc", "2c", "1/3", "2/3", 0], ["Mg", "6k", 0.3381, 0, 0.5]], "relaxed_in": "r²SCAN", "starting_structure": "a calculated one from the Alexandria database"}, "values": {"plasma_frequency_eV": 4.2, "rms_fermi_velocity_1e5_m_per_s": 4.66, "resistivity_times_mean_free_path_1e-16_ohm_m2": 14.1, "lowest_plasma_frequency_eV": 3.63, "highest_plasma_frequency_eV": 5.16, "resistivity_times_mean_free_path_along_best_axis_1e-16_ohm_m2": 9.07, "resistivity_times_mean_free_path_along_worst_axis_1e-16_ohm_m2": 19.5}, "ground_state": {"method": "r²SCAN", "program": "dft", "energy_above_hull_meV_per_atom": 40, "magnetic_order": "none"}, "notes_on_the_results": {"notes": ["The plasma frequency is 3.63 eV in the ab plane and 5.16 along c, with a root mean square of 4.20. On their own k-mesh, these sums have 0.76 states per eV and atom at the Fermi level.", "The resistivity times λ is 19.5 × 10⁻¹⁶ Ω m² in the ab plane and 9.07 along c, with a harmonic mean of 14.1."]}, "run_times": {"this_property": ["r²SCAN single point with band energies (9 atoms, 300 k-points, bands at 48 k-points): 17 s on 4 vCPUs (AMD EPYC).", "r²SCAN single point with band energies, 4 runs (9 atoms, 300 k-points): from 7 s (bands at 110 k-points) to 12 s (bands at 320 k-points) on 16 vCPUs (AMD EPYC), summing to 38 s.", "BoltzTraP2, band interpolation and Boltzmann transport, 3 runs (9 atoms, 9 bands): from 5 s (48 irreducible k-points) to 8 s (240 irreducible k-points) on 4 vCPUs (AMD EPYC), summing to 19 s.", "Together these used 13 vCPU-minutes."]}}